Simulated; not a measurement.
{"formula": "CoPt2Sn4", "space_group": "R-3m", "property": "Mössbauer parameters", "of": {"nucleus": "119Sn"}, "method": {"name": "r²SCAN", "program": "dft", "known_error": "In our tests its isomer shifts missed 27 measured ones by 0.12 mm/s on average, and its splittings were typically a quarter off, and too large for tin(II)."}, "notes": ["The parameters are for atoms at rest. Velocities are for the γ ray of 23.87 keV. The splitting has the sign of eQVzz, for the excited level's tabulated quadrupole moment Q of −132 mb (Stone, IAEA, INDC(NDS)-0833, 2021). A site's number counts its element's sites in the structure's order.", "The hyperfine field rests on the calculated magnetic order, leaves out its orbital and dipolar parts, and isn't given as a value. At Sb in Pd₂MnSb it was 15% too large (Phys. Rev. C 13, OSTI 7362589).", "The isomer shift is against CaSnO₃ or SnO₂, from the density at the nucleus by a straight line that is fitted to the measured shifts of 27 sites. How well it ranks similar crystals hasn't been tested.", "Spin–orbit coupling is left out, which can move the gradients at and beside Pt and Sn. In our tests it moved some heavy elements' by next to nothing, and Bi's in Bi₂Se₃ by over half.", "The gradients are those of the magnetic state, whose order, uneven filling of the orbitals or slight distortion can give a site a gradient or an asymmetry that the structure's symmetry forbids.", "The remaining notes are on the crystal's structure and ground state.", "r²SCAN puts the magnetic metals Cr, Fe and Co too low in energy beside many of their compounds, so one that has been made can seem unstable, most of all where that element is among its competing phases.", "r²SCAN can give a metal moments that are too large, or that the real one lacks, and can choose the wrong order."], "caution": "The crystal's structure or ground state is in some doubt; see the notes after the results.", "values": {"sites": {"Sn1": {"isomer_shift_mm_per_s": 1.91, "quadrupole_splitting_mm_per_s": -0.53, "Vzz_1e21_V_per_m2": 6.4, "asymmetry": 0.04, "Vzz_axis": "along c (towards a neighbouring Pt)", "contact_hyperfine_field_T": null}, "Sn2": {"isomer_shift_mm_per_s": 1.92, "quadrupole_splitting_mm_per_s": -1.08, "Vzz_1e21_V_per_m2": 13.1, "asymmetry": 0.07, "Vzz_axis": "along c", "contact_hyperfine_field_T": null}}, "mean_isomer_shift_mm_per_s": 1.91}, "structure": {"cell": {"a": 4.29, "c": 27.047}, "sites": [["Co", "3a", 0, 0, 0], ["Pt", "6c", 0, 0, 0.094], ["Sn", "6c", 0, 0, 0.2012], ["Sn", "6c", 0, 0, 0.3761]], "relaxed_in": "r²SCAN", "starting_structure": "a calculated one from the Alexandria database"}, "ground_state": {"method": "r²SCAN", "program": "dft", "energy_above_hull_meV_per_atom": 57, "magnetic_order": "antiferromagnetic"}, "notes_on_the_results": {"notes": ["At Sn1 the calculation gives a contact hyperfine field of size 5.3 T.", "At Sn2 the calculation gives a contact hyperfine field of size 2.5 T.", "By Löwdin's projections, Sn1's valence shell holds 1.45 s and 2.53 p electrons, of which the p orbital along the axis of Vzz holds 0.82 electrons, and the two across it 0.85 each on average; Sn2's valence shell holds 1.53 s and 2.70 p electrons, of which the p orbital along the axis of Vzz holds 0.79 electrons, and the two across it 0.95 each on average. These counts move charge from anions to cations, so they compare only between sites with like neighbours, and to about 0.03 electron. In our tests an imbalance of under 0.2 electron followed the gradient poorly. In a few test crystals an s electron was worth about +3.6 mm/s of shift, and a p electron −0.4.", "The remaining notes are on the crystal's structure and ground state.", "In its magnetic order, a distortion shifts atoms by up to 0.01 Å, which is averaged out in the structure that is given."]}, "run_times": {"this_property": ["r²SCAN single point with electric field gradients, 2 runs (14 atoms, spin-polarised): 57 s (360 k-points) and 99 s (756 k-points) on 16 vCPUs (AMD EPYC).", "r²SCAN single point (14 atoms, 360 k-points, spin-polarised): 43 s on 16 vCPUs (AMD EPYC).", "Together these used 53 vCPU-minutes."]}}